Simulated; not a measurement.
{"formula": "Sc2Ti2GeSi", "space_group": "P4mm", "property": "vacancy", "of": {"defect": "Sc vacancy", "site": ["Sc", "1a", 0, 0, 0], "ends_as": "Ti on Sc's site beside a vacancy of Ti", "charge": 0}, "method": {"name": "r²SCAN supercell, relaxed in a fixed cell", "program": "dft", "known_error": "In 25 pure metals the vacancy's energy was 0.3 eV from the measured one on average and up to 1.1 eV off; no alloy or metallic compound was checked, and of magnetic compounds only two oxides, whose O vacancies were 0.3 and 0.9 eV too high."}, "notes": ["Those differ slightly, which adds to the error of any difference between the runs, and can by itself fail a check.", "It is in an antiferromagnetic supercell of 96 atoms that repeats every 11.0 Å.", "In the compound the chemical potential of Sc is at most its element's, and wherever it is lower, the vacancy costs less by as much.", "An element's sites are numbered in the order in which the structure lists them.", "The remaining notes are on the crystal's structure and ground state.", "r²SCAN can give a metal moments that are too large, or that the real one lacks, and can choose the wrong order."], "values": {"formation_energy_with_its_atom_put_in_its_element_eV": 2.9, "the_same_with_no_atom_moved_eV": 3.75, "element_as": "hcp Sc (space group P6_3/mmc, ferromagnetic in r²SCAN, unlike the real metal; the moments lower that metal by about 40 meV per Sc atom)", "change_of_net_moment_muB": 1.7}, "structure": {"cell": {"a": 3.895, "c": 7.277}, "sites": [["Sc", "1a", 0, 0, 0], ["Sc", "1b", 0.5, 0.5, 0.3059], ["Ti", "2c", 0.5, 0, 0.6576], ["Ge", "1a", 0, 0, 0.3937], ["Si", "1b", 0.5, 0.5, 0.9122]], "relaxed_in": "r²SCAN", "starting_structure": "a calculated one from the Open Quantum Materials Database"}, "ground_state": {"method": "r²SCAN", "program": "dft", "energy_above_hull_meV_per_atom": 0, "magnetic_order": "antiferromagnetic"}, "notes_on_the_results": {"notes": ["Of the sites that DFT relaxed, the cheapest is Sc1.", "Relaxing moves the nearest atoms: 4 Si by 0.04 Å inwards on average; 1 Ge by 0.05 Å inwards; 4 Ti by between 3.10 Å inwards and 0.01 Å outwards. One Ti atom moves into the empty site and leaves its own, so the defect is an antisite beside a vacancy of Ti. The distances that shorten by 0.4 Å or more, to under 3.6 Å, are 1 Ti–Ti from 3.89 to 3.14 Å, 2 Si–Ti from 4.73 to 2.78 Å, 1 Ge–Ti from 5.70 to 2.87 Å, 2 Sc–Ti from 5.10 to 3.52 Å and 2 Sc–Ti from 6.42 to 3.56 Å.", "A learned potential (PET-OMat) gave DFT its first guesses, and found no other low minimum by pushing the atoms around this vacancy. The potential also relaxed nearby atoms of other elements into the empty site. Only its lowest result was a further starting structure for DFT, with one Ti moved in from 3.2 Å away. That led to the lowest form. A form with the site still empty could persist behind a barrier, which wasn't calculated. Such a starting structure might lower another site too. Such a search can miss a still lower form. Also relaxed: Sc2, 0.68 eV higher (its largest move is Si's 0.08 Å); Sc1 from its first guess, 0.75 eV higher (its largest move is Ge's 0.08 Å). Part of that comparison is only on the relaxation's coarser k-points."]}, "run_times": {"this_property": ["The learned potential PET-OMat, relaxations of a supercell with a vacancy (95 atoms, 2 defect positions): 42 s on 16 vCPUs (Intel Xeon).", "r²SCAN relaxation in a fixed cell, 2 runs (95 atoms, 8 k-points, spin-polarised, 5 steps): 1.7 to 1.8 min each on 16 vCPUs (AMD EPYC).", "r²SCAN single point, 4 runs (spin-polarised): from 36 s (12 atoms, 768 k-points) to 7.6 min (95 atoms, 96 k-points) on 16 vCPUs, summing to 14 min.", "r²SCAN single point (12 atoms, 64 k-points, spin-polarised): 29 s on 4 vCPUs (Intel Xeon).", "r²SCAN relaxation in a fixed cell, 3 runs (8 k-points, spin-polarised): from 4.1 min to 11 min (both of those: 95 atoms, 5 steps) on 16 vCPUs (Intel Xeon), summing to 25 min.", "r²SCAN single point, 2 runs (95 atoms, 8 k-points, spin-polarised): 6.2 to 23 min each on 16 vCPUs (Intel Xeon).", "r²SCAN single point (95 atoms, 96 k-points, spin-polarised): 1.9 h on 32 vCPUs (Intel Xeon).", "Together these used 79 vCPU-hours.", "Its runs, timed or not, include those on the perfect crystal, but not any shared ones behind its element's energy.", "Besides those, the learned potential PET-OMat, relaxations with an atom of another element moved into the empty site: 21 min on 16 vCPUs (AMD EPYC), for 64 vacancies at once."]}}